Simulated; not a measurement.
{"formula": "Sr2InNbO6", "space_group": "P2_1/c", "property": "point defect", "of": {"defect": "In on Sr's site"}, "method": {"name": "DD-RSH-CAM supercell at one k-point, with the atoms held where r²SCAN left them after a search in PBEsol, and corrected for its size", "program": "VASP 6.6.1, with our DFT code for the band gap and the permittivities, and pydefect 0.10.1 for the correction", "known_error": "This sort of defect wasn't checked systematically, but donors' levels deeper than 0.1 eV were 0.4 eV from measured ones on average, and anion vacancies' 0.2 eV."}, "notes": ["Charges from +1 to −1 were calculated, in a supercell of 80 atoms whose images lie 11.5 Å apart. There, at one mean-value k-point, away from Γ, VASP relaxed twelve defect structures with PBEsol, and then, with r²SCAN, the best at each charge that the defect held. A relaxation stops, often at its first step in the second functional, once it is predicted to gain under 4 meV more in the first or 8 meV in the second, and that gain is counted. One that runs out of steps may have up to 50 meV left. The size correction (after Kumagai and Oba) uses a static permittivity of 23 to 26 by axis.", "VASP then ran DD-RSH-CAM on three of the defect's structures and on the perfect cell, with the atoms held. Those are the states that were stable in r²SCAN or might become so, and the hybrid hasn't tested any other charge. The valence-band top is the perfect cell's highest level, moved by r²SCAN's step from its k-point to the true top, and the gap of 6.5 eV is DD-RSH-CAM's by our DFT code. DD-RSH-CAM's share of exact exchange falls from 100% at short range to 23% at long range, which is the inverse of the crystal's electronic permittivity, and is half way between at 0.3 Å. Where a band edge is made of d levels whose shell isn't full, DD-RSH-CAM's gap can be far too wide: by 1 to 3 eV in the monoxides from MnO to NiO (Liu et al., 2020, J. Phys.: Condens. Matter 32, 015502). In our tests it is 0.7 eV too wide in TiO₂, whose shell is empty, and in LiCoO₂, whose cobalt has no moment, it is 6.5 eV where HSE06 gives 4.2.", "Only the nearest neighbours are listed, so longer bonds may be left out.", "The remaining notes are on the crystal's structure and ground state.", "In a wide-gap oxide of Ti, V, Nb, Ta, Mo or W, the gap in r²SCAN is typically 0 to 15% below the measured edge of absorption, by our tests."], "caution": "The crystal's structure or ground state is in some doubt; see the notes after the results.", "structure": {"cell": {"a": 5.734, "b": 5.769, "c": 9.947, "beta": 125.29}, "sites": [["Sr", "4e", 0.2435, 0.0303, 0.7496], ["In", "2a", 0, 0, 0], ["Nb", "2d", 0.5, 0, 0.5], ["O", "4e", 0.1909, 0.206, 0.4646], ["O", "4e", 0.2579, 0.7257, 0.4623], ["O", "4e", 0.33, 0.0162, 0.2605]], "relaxed_in": "r²SCAN", "starting_structure": "a measured one from the Crystallography Open Database"}, "values": {"host_band_gap_eV": 6.54, "stable_charges": [1, -1], "transition_levels": [{"charges": "+1/-1", "above_valence_band_eV": 4.29, "below_conduction_band_eV": 2.25}]}, "ground_state": {"method": "r²SCAN", "program": "our DFT code", "energy_above_hull_meV_per_atom": 0, "magnetic_order": "none"}, "notes_on_the_results": {"notes": ["As the Fermi level rises through the gap, the defect's charge goes from +1 to −1. (+1/−1) lies 4.29 eV above the valence-band top and 2.25 eV below the conduction-band bottom. It takes more than one electron at once (negative U), and there the charge 0 lies 0.37 eV higher.", "Counting from the valence-band top, the study from r²SCAN's energies, in HSE06's gap of 5.3 eV, has (+1/−1) at 3.55 eV. That puts (+1/−1) 1.73 eV below HSE06's conduction-band bottom.", "At a charge of +1, it has 6 O at 2.12 to 2.95 Å, where Sr had 8 O at 2.52 to 2.86 Å (of which 2 O are now 3.10 to 3.13 Å away). At a charge of −1, it has 9 O at 2.57 to 3.11 Å, where Sr had 9 O at 2.52 to 3.18 Å.", "The remaining notes are on the crystal's structure and ground state.", "Learned potentials relaxed some other structures of this formula and put them higher, and DFT didn't calculate them, so one may still be lower."]}, "run_times": {"this_property": ["Our DFT code, r²SCAN DFPT permittivity and Born charges with their ground state (20 atoms, 36 k-points, further k-points of its own for the field's response): 18 s on 16 vCPUs (AMD EPYC).", "Our DFT code, RPA@r²SCAN dielectric matrix at one q-point with its ground state (20 atoms, 2 k-points, 1,120 empty bands, 150 eV screening cutoff): 29 s on 16 vCPUs (AMD EPYC).", "Our DFT code, DD-RSH-CAM single point (20 atoms, 24 k-points): 54 s on 16 vCPUs (AMD EPYC).", "Our DFT code, DD-RSH-CAM's screened stand-in single point with band energies (20 atoms, 24 k-points, bands at 5 k-points): 1.9 min on 16 vCPUs (AMD EPYC).", "Our DFT code, r²SCAN single point (20 atoms, 36 k-points): 15 s on 4 vCPUs (AMD EPYC).", "Our DFT code, HSE06 single point with band energies (20 atoms, 24 k-points, bands at 5 k-points): 77 s on 16 vCPUs (AMD EPYC).", "Our DFT code, r²SCAN single point with band energies (20 atoms, 64 k-points, bands at 4 k-points): 15 s on 4 vCPUs (AMD EPYC).", "Our DFT code, r²SCAN DFPT Γ-point phonons, permittivity and Born charges with their ground state (20 atoms, 36 k-points, further k-points of its own for the field's response): 1.8 min on 16 vCPUs (Intel Xeon).", "pydefect, finite-size charge corrections, 12 runs: 2 to 3 s each on 4 vCPUs (AMD EPYC), summing to 35 s.", "Its runs, timed or not, include those on the perfect crystal, and the semilocal search for the defect's structures."]}}